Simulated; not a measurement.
{"formula": "La3SbI3", "space_group": "I4_132", "property": "Bader charges", "method": {"name": "r²SCAN+rVV10, with Bader's analysis of the density", "program": "our DFT code", "known_error": "In our tests on over 100 crystals, our DFT code's and VASP's mean charges of an element differed by 0.01 e in the median, and by about 0.3 e at most, in perchlorates, where our DFT code's match a calculation with all the electrons."}, "notes": ["A Bader charge is not an oxidation state: in a salt it's usually smaller, and in an alloy it also counts how the atoms share the space.", "Our own script averages the atoms' charges, and gives any maximum of the density on a bond between two like atoms of a non-metal or metalloid to those atoms.", "Electrons between the atoms, as in an electride, count as an atom's unless the density has a maximum there.", "The values leave out spin–orbit coupling."], "structure": {"cell": {"a": 12.843}, "sites": [["La", "24g", 0.125, 0.1164, 0.3664], ["Sb", "8a", 0.125, 0.125, 0.125], ["I", "24h", 0.125, 0.3843, 0.8657]], "relaxed_in": "r²SCAN+rVV10", "starting_structure": "a measured one from the Crystallography Open Database"}, "values": {"mean_charges_e": {"La": 1.45, "Sb": -1.94, "I": -0.8}, "mean_basin_volumes_Å3": {"La": 25.8, "Sb": 43.1, "I": 47.7}}, "ground_state": {"method": "r²SCAN+rVV10", "program": "our DFT code", "energy_above_hull_meV_per_atom": 2, "magnetic_order": "none"}, "run_times": {"this_property": ["Our DFT code, r²SCAN+rVV10 single point with Bader charges (28 atoms, 5×5×5 k-mesh): 58 s on 16 vCPUs (Intel Xeon)."]}}